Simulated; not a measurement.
{"formula": "CuCoGaO4", "space_group": "Imma", "property": "lattice thermal conductivity", "of": {"temperature_K": 600}, "method": {"name": "the phonons' Boltzmann equation with three-phonon, four-phonon and isotope scattering but none by spins, and wave-like tunnelling between branches, on forces from r²SCAN+U", "program": "The DFT code, phono3py 4.13 and FourPhonon 1.3, with our own scripts for the force constants", "known_error": "In our test of r²SCAN near 300 K on 44 crystals that are bonded in three dimensions, it lay typically 13% above single crystals' measured values and 50% above polycrystals', and one in ten was off by a factor of 2. None of those was a metal or a magnet, or held hydrogen."}, "notes": ["The conductivity is a mean over directions, for the perfect lattice as it is at 0 K, whether or not that survives to this temperature.", "The forces are those of the antiferromagnetic state that was calculated, at 0 K. Heat that the spins carry is left out, and so is their scattering of phonons. That scattering would lower the lattice's part, above all where the spins are disordered. In our test at 300 K, MnF₂, MnO and MnTe, and NiO and Fe₂O₃ with a U, came out at 0.7 to 1.4 times their measured conductivities, but Cr₂O₃ at 3.4 times.", "The strongest bonds set the cubic forces' share, which says little of a loosely held atom.", "The carriers' medians are weighted by the heat that each mode carries, and that of the free path needn't be the product of the other two. These medians follow whichever modes still carry the heat, so more scattering can raise them.", "Branches are counted from the lowest at each wavevector.", "The phonons' mesh has 490 wavevectors, and a listed mode's share of the heat is that of all its equivalent wavevectors together. The modes nearest Γ also stand for the longer waves that the mesh misses, so their shares, and those of the lowest frequencies, depend on the mesh.", "Tunnelling between branches is in the conductivity, and is left out of the shares of the heat and of the medians.", "The crystal is taken as perfectly ordered, and any mixing of its elements on one kind of site, as in a solid solution, would usually lower the conductivity, and greatly if their masses differ widely.", "An element's sites are numbered in the order in which the structure lists them.", "The heat capacity and the diffusivity too are the vibrations' alone.", "Wavevectors q are in the reciprocal axes of the conventional cell.", "The remaining notes are on the crystal's structure and ground state.", "r²SCAN binds monovalent Cu in oxides too weakly against divalent Cu and the metal, by about 0.1 eV for each Cu atom in our test against measurement. So it makes Cu₂O unstable against CuO and Cu, though the real one is stable.", "r²SCAN+U can choose the wrong magnetic order, or give one to a crystal that really has none."], "caution": "Some of these results are doubtful; see the notes after them.", "structure": {"cell": {"a": 5.872, "b": 5.873, "c": 8.314}, "sites": [["Cu", "4c", 0.25, 0.25, 0.25], ["Co", "4e", 0, 0.25, 0.6246], ["Ga", "4a", 0, 0, 0], ["O", "8h", 0, 0.0199, 0.2381], ["O", "8i", 0.2257, 0.25, 0.0102]], "relaxed_in": "r²SCAN+U (U = 2.3 eV on Co)", "starting_structure": "a calculated one from the Alexandria database"}, "values": {"conductivity_W_per_m_K": 13, "conductivity_by_axis_W_per_m_K": {"a": 13, "b": 12, "c": 13}, "isotopically_pure_conductivity_W_per_m_K": 13, "conductivity_in_100_nm_grains_W_per_m_K": 7.1, "conductivity_by_axis_within_one_100_nm_grain_W_per_m_K": {"a": 7.0, "b": 7.4, "c": 6.9}, "frequency_below_which_heat_is_carried_in_100_nm_grains_cm-1": {"50%": 95, "90%": 244}, "percent_of_heat_by_the_lowest_three_branches_in_100_nm_grains": 77, "lattice_thermal_diffusivity_mm2_per_s": 3.4, "isochoric_heat_capacity_MJ_per_m3_K": 3.76, "heat_carriers": {"median_free_path_nm": 68, "median_speed_km_per_s": 3.8, "median_lifetime_ps": 16, "percent_of_heat_capacity_that_carries_half_the_heat": 0.51}, "frequency_below_which_heat_is_carried_cm-1": {"50%": 72, "90%": 178}, "percent_of_heat_by_frequency_cm-1": {"0 to 50": 27, "50 to 100": 45, "100 to 150": 15, "150 to 200": 4, "200 to 250": 4, "250 to 300": 2, "over 300": 3}, "percent_of_heat_by_branch": {"1": 25, "2": 36, "3": 26, "4": 1, "5": 1, "6": 2, "7 to 42": 10}, "modes_that_carry_the_most_heat": [{"branch": 3, "at": "q = (1/7, 0, 0)", "equivalent_wavevectors": 2, "frequency_cm-1": 57, "speed_km_per_s": 6.8, "lifetime_ps": 42, "percent_of_heat": 3.6}, {"branch": 2, "at": "q = (1/7, 0, 0)", "equivalent_wavevectors": 2, "frequency_cm-1": 33, "speed_km_per_s": 4.0, "lifetime_ps": 120, "percent_of_heat": 3.4}, {"branch": 3, "at": "q = (0, 1/7, 0)", "equivalent_wavevectors": 2, "frequency_cm-1": 59, "speed_km_per_s": 7.1, "lifetime_ps": 33, "percent_of_heat": 3.0}, {"branch": 2, "at": "q = (0, 0, 1/5)", "equivalent_wavevectors": 2, "frequency_cm-1": 32, "speed_km_per_s": 4.0, "lifetime_ps": 100, "percent_of_heat": 2.9}, {"branch": 1, "at": "q = (0, 0, 1/5)", "equivalent_wavevectors": 2, "frequency_cm-1": 32, "speed_km_per_s": 3.9, "lifetime_ps": 100, "percent_of_heat": 2.9}, {"branch": 3, "at": "q = (0, 0, 1/5)", "equivalent_wavevectors": 2, "frequency_cm-1": 54, "speed_km_per_s": 6.6, "lifetime_ps": 37, "percent_of_heat": 2.9}, {"branch": 2, "at": "q = (1/7, 1/7, 1/5)", "equivalent_wavevectors": 8, "frequency_cm-1": 56, "speed_km_per_s": 4.0, "lifetime_ps": 31, "percent_of_heat": 2.7}, {"branch": 3, "at": "q = (1/7, 0, 1/5)", "equivalent_wavevectors": 4, "frequency_cm-1": 82, "speed_km_per_s": 7.0, "lifetime_ps": 17, "percent_of_heat": 2.5}], "heat_capacity_weighted_anharmonic_linewidth_percent_of_frequency": 2.5, "cubic_forces_at_classical_thermal_displacements_percent_of_harmonic": 23, "four_phonon_percent_of_heat_carrying_phonons_scattering": 7, "tunnelling_percent_of_conductivity": 4}, "ground_state": {"method": "r²SCAN+U", "program": "dft", "energy_above_hull_meV_per_atom": 27, "magnetic_order": "antiferromagnetic"}, "notes_on_the_results": {"notes": ["The force constants were fitted to the forces in 50 randomly displaced supercells, without the long-range forces of Born charges, which couldn't be calculated.", "The conductivity would be 7% higher without four-phonon scattering, and unchanged in the relaxation-time approximation.", "Our own correction for the longest sound waves, which phono3py's mesh samples poorly, gives 17% of the conductivity.", "The grains' walls are taken to scatter every phonon. The conductivity in grains includes 0.53 W/(m K) of tunnelling, which was calculated again with the walls' scattering added to the modes' widths. The values by axis within one grain include tunnelling.", "Tunnelling isn't calculated again for the mean values without four-phonon scattering and with one isotope of each element, but is held at 0.52 W/(m K).", "By the fitted force constants, the lowest optical mode at Γ is 144 cm⁻¹, with 72% of its kinetic energy on Ga and 19% on Cu; and the lowest mode of the waves that double the cell, at q = (1/2, 0, 1/2), is 90 cm⁻¹, moving the atoms mostly along b, with 47% of its kinetic energy on Ga, 23% on O (15% on O2), 17% on Co and 14% on Cu. A mode can be low because its atoms are heavy, so these shares needn't show which atom is held most loosely.", "A separate calculation of its harmonic spectrum, by frozen waves, found no imaginary mode at its own wavevectors.", "The remaining notes are on the crystal's structure and ground state.", "One compound that might be among its lowest competing phases, Cu₅Co₁₉O₃₂ (structure by analogy, space group R3m, with 56 atoms in its primitive cell), went uncalculated, so the energy above the hull may be too low.", "The crystal has moments on Cu, which has no U, and in our tests on such compounds the gap in r²SCAN+U was typically a third of HSE06's."]}, "run_times": {"this_property": ["Drawing of randomly displaced supercells: 3 s on 4 vCPUs (Intel Xeon).", "r²SCAN+U single point, 54 runs (spin-polarised): from 1.7 min (84 atoms, 30 k-points) to 19 min (140 atoms, 36 k-points) on 16 vCPUs, summing to 6.5 h.", "PBEsol+U single point, 6 runs (28 atoms, 36 k-points, spin-polarised): 25 to 35 s each on 4 vCPUs (Intel Xeon), summing to 3.0 min.", "PBEsol+U single point (28 atoms, 288 k-points, spin-polarised): 58 s on 16 vCPUs (Intel Xeon).", "PBEsol+U search for the lowest filling of the orbitals (28 atoms, 8 k-points, spin-polarised, light settings): 3.5 min on 4 vCPUs (Intel Xeon).", "PBEsol+U relaxation, 2 runs (28 atoms, spin-polarised): 43 s (72 k-points, 13 steps) and 46 s (150 k-points, 2 steps) on 16 vCPUs (Intel Xeon).", "PBEsol+U single point with band energies, 2 runs (28 atoms, 288 k-points, spin-polarised): 44 s (bands at 14 k-points) and 1.8 min (bands at 171 k-points) on 16 vCPUs (Intel Xeon).", "phono3py and FourPhonon, phonon Boltzmann transport with three-phonon scattering and randomly sampled four-phonon processes, after a fit of force constants to given forces (14 atoms, 490 three-phonon q-points): 3.2 min on 16 vCPUs (AMD EPYC).", "Together these used 107 vCPU-hours."]}}